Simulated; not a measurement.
{"formula": "V2FeNi9", "space_group": "P4/mmm", "property": "electric field gradients and quadrupole couplings", "method": {"name": "r²SCAN", "program": "our DFT code", "known_error": "In our tests on 74 crystals, none a known magnet or with a U, 83 quadrupole couplings lay typically 10% from the measured ones, but small ones can be far off, and in four salts with nearly degenerate d orbitals Fe's Mössbauer splittings were mostly 1.6 to 3 times too large."}, "notes": ["The gradients are for atoms at rest. Vzz is the tensor's principal value of largest size. A coupling is the size of eQVzz/h, for the isotope's tabulated quadrupole moment Q (Stone, IAEA, INDC(NDS)-0833, 2021). A site's number counts its element's sites in the structure's order.", "The gradient at Ni1, Ni2, Ni3 and Ni4 is less sure than the known error says. In our repeats of gradients over 0.3 × 10²¹ V/m² that passed our other checks, our DFT code's and VASP's sizes differed by over a quarter at 17 of 48 sites of Ni and 12 of 44 of Ir, against 4% of all others.", "The gradients are those of the magnetic state, whose order, uneven filling of the orbitals or slight distortion can give a site a gradient or an asymmetry that the structure's symmetry forbids. Where it makes a site's atoms differ, the largest is given. An NQR line leaves out the hyperfine field of that order, which would split it.", "The remaining notes are on the crystal's structure and ground state.", "r²SCAN puts the magnetic metals Cr, Fe and Co too low in energy beside many of their compounds, so one that has been made can seem unstable, most of all where that element is among its competing phases.", "r²SCAN can give a metal moments that are too large, or that the real one lacks, and can choose the wrong order."], "caution": "Some of these results are doubtful; see the notes after them.", "structure": {"cell": {"a": 3.511, "c": 10.605}, "sites": [["V", "2g", 0, 0, 0.3296], ["Fe", "1a", 0, 0, 0], ["Ni", "1c", 0.5, 0.5, 0], ["Ni", "2e", 0, 0.5, 0.5], ["Ni", "2h", 0.5, 0.5, 0.3349], ["Ni", "4i", 0, 0.5, 0.1678]], "relaxed_in": "r²SCAN", "starting_structure": "a calculated one from the Alexandria database"}, "values": {"sites": {"V": {"Vzz_1e21_V_per_m2": 1.07, "asymmetry": 0.0, "Vzz_axis": "along c", "isotope": "51V", "quadrupole_coupling_size_MHz": 1.34, "highest_NQR_line_MHz": 0.287}, "Fe": {"Vzz_1e21_V_per_m2": 0.38, "asymmetry": 0.0}, "Ni1": {"Vzz_1e21_V_per_m2": -1.44, "asymmetry": 0.0, "isotope": "61Ni", "quadrupole_coupling_size_MHz": 5.65, "highest_NQR_line_MHz": 2.83}, "Ni2": {"Vzz_1e21_V_per_m2": -3.07, "asymmetry": 0.11, "isotope": "61Ni", "quadrupole_coupling_size_MHz": 12.0, "highest_NQR_line_MHz": 6.02}, "Ni3": {"Vzz_1e21_V_per_m2": -2.86, "asymmetry": 0.0, "isotope": "61Ni", "quadrupole_coupling_size_MHz": 11.2, "highest_NQR_line_MHz": 5.6}, "Ni4": {"Vzz_1e21_V_per_m2": -2.23, "asymmetry": 0.25, "isotope": "61Ni", "quadrupole_coupling_size_MHz": 8.75, "highest_NQR_line_MHz": 4.42}}}, "ground_state": {"method": "r²SCAN", "program": "our DFT code", "energy_above_hull_meV_per_atom": 44, "magnetic_order": "ferromagnetic", "kind_of_order_is_decided_in_this_method": false}, "notes_on_the_results": {"notes": ["By Löwdin's projections, V's d orbitals hold 3.97 electrons, and dxy + dx²−y² − (dxz + dyz)/2 − dz² is +0.06, with z along the axis of Vzz. These counts move charge from anions to cations, so they compare only between sites with like neighbours, and to about 0.03 electron. A positive imbalance makes Vzz more positive, but uneven p orbitals, which aren't counted, often outweigh it.", "At Fe, Ni1, Ni2, Ni3 and Ni4, a coarser mesh of k-points may change the gradient by up to a quarter, or by 0.04 × 10²¹ V/m² where it is small.", "The remaining notes are on the crystal's structure and ground state.", "The magnetic order is undecided, since the lowest states are too close to rank with confidence."]}, "run_times": {"this_property": ["Our DFT code, r²SCAN single point with electric field gradients, 2 runs (12 atoms, spin-polarised): 47 s (726 k-points) and 65 s (1,352 k-points) on 16 vCPUs (AMD EPYC).", "Our DFT code, r²SCAN single point (12 atoms, 784 k-points, spin-polarised): 48 s on 16 vCPUs (AMD EPYC).", "Together these used 43 vCPU-minutes."]}}